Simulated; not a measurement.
{"formula": "KVTeO5", "space_group": "P2_1/c", "property": "spin–orbit splittings at the band edges", "method": {"name": "r²SCAN with spin–orbit coupling", "program": "dft", "known_error": "In our tests on 11 semiconductors with no atom heavier than tellurium, r²SCAN's split-off energies were typically 5% under the measured ones (in Carrier and Wei, arXiv:cond-mat/0403409), while its gaps are usually too narrow, and its spin splittings have had only one test against measurement (Sakano et al., arXiv:1205.3005)."}, "notes": ["The bands, and so the gap, were made self-consistent with spin–orbit coupling, with no atom moved.", "The crystal has an inversion, which with time reversal keeps every level twofold, so no band's spins are split.", "Coordinates of k are in the reciprocal axes of the conventional cell.", "The remaining notes are on the crystal's structure and ground state.", "In a chromate or an alkali metal's vanadate, the gap in r²SCAN can be too wide, as four were by 15 to 23% in our tests."], "values": {"r²SCAN_gap_without_the_coupling_eV": 3.53, "r²SCAN_gap_with_the_coupling_eV": 3.52, "valence_top_at": "near k = (0, 0.46, 0.5)", "conduction_bottom_at": "near k = (0, 0, 0.46)", "valence_spin_splitting_meV": 0, "valence_spin_splitting_coefficient_α_eV_Å": 0, "conduction_spin_splitting_meV": 0, "conduction_spin_splitting_coefficient_α_eV_Å": 0}, "structure": {"cell": {"a": 6.38, "b": 11.626, "c": 6.906, "beta": 105.91}, "sites": [["K", "4e", 0.1795, 0.1894, 0.164], ["V", "4e", 0.3417, 0.6211, 0.5957], ["Te", "4e", 0.2372, 0.5556, 0.0999], ["O", "4e", 0.1175, 0.0893, 0.5089], ["O", "4e", 0.1647, 0.6986, 0.6746], ["O", "4e", 0.19, 0.5485, 0.3635], ["O", "4e", 0.4634, 0.5159, 0.7819], ["O", "4e", 0.475, 0.2049, 0.9534]], "relaxed_in": "r²SCAN", "starting_structure": "a measured one from the Crystallography Open Database"}, "ground_state": {"method": "r²SCAN", "program": "dft", "energy_above_hull_meV_per_atom": 0, "magnetic_order": "none"}, "notes_on_the_results": {"notes": ["Without the coupling, neither edge is a threefold level that lies clear of the other bands, so no split-off energy is given."]}, "run_times": {"this_property": ["r²SCAN+SOC single point with band energies (32 atoms, 18 k-points, with a search for the band edges over many further k-points): 34 s on 16 vCPUs (AMD EPYC)."]}}